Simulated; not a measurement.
{"formula": "GeVO2", "space_group": "R-3m", "property": "surface energy and work function", "of": {"face": "(0 1 -1 2)", "termination": "O, with GeV at 0.54 Å beneath it as cut"}, "method": {"name": "r²SCAN on a slab", "program": "dft", "known_error": "In our r²SCAN tests on four faces of Fe and Ni, work functions were 0.25 to 1.0 eV too low, and Fe's mean surface energy matched measurement; other magnets' are untested."}, "notes": ["The slab was started in the crystal's magnetic order, and no other was tried at the face.", "The surface stress is rough: in our test on one face of a metal, it went from 0.8 to 1.9 N/m with the mesh and the thickness.", "The moments are sizes, for each element's outermost atoms, however deep those lie. Each is within a sphere whose radius is about 0.4 of its atom's shortest bond, so a change in that bond at the face changes the value by that alone.", "The cut breaks 10.2 V–O (1.99 Å) bonds per nm², for the two new faces together.", "The slab's atoms weren't shaken in DFT, so any distortion that orders the orbitals at the face may have been missed. In our tests with a U on six faces whose ions have a choice of orbitals, shaking lowered two surface energies, by 12 and 23%.", "The slab is bare and stoichiometric. A learned potential (PET-OMat) chose its cut and starting positions, from which r²SCAN relaxed it, with its middle held. A reconstruction may have been missed, and no other thickness was tried.", "The remaining notes are on the crystal's structure and ground state.", "Without a U, r²SCAN can turn an insulating oxide or halide with moments into a metal.", "r²SCAN can give a metal moments that are too large, or that the real one lacks, and can choose the wrong order."], "caution": "Some of these results are doubtful; see the notes after them.", "structure": {"cell": {"a": 2.924, "c": 19.268}, "sites": [["Ge", "3a", 0, 0, 0], ["V", "3b", 0, 0, 0.5], ["O", "6c", 0, 0, 0.1108]], "relaxed_in": "r²SCAN", "starting_structure": "a calculated one from the Alexandria database", "slab": {"atoms": 40, "thickness_A": 12.2, "surface_cell": {"a": 5.87, "b": 6.65, "gamma": 90.8}}}, "values": {"surface_energy_J_per_m2": 0.93, "work_function_eV": 3.92, "tensile_surface_stress_averaged_over_directions_N_per_m": -0.3, "outer_atoms_move_out_from_slab_middle_A": {"O": -0.03}, "moment_within_spheres_of_topmost_atoms_μB": {"V": 1.34}, "their_moment_within_spheres_in_the_crystal_μB": {"V": 1.39}}, "ground_state": {"method": "r²SCAN", "program": "dft", "energy_above_hull_meV_per_atom": 184, "magnetic_order": "antiferromagnetic"}, "notes_on_the_results": {"notes": ["In r²SCAN+U (U = 1 eV on V) the crystal is a metal. Here it's relaxed and cut without the U, which our slabs keep only for closed shells, or for magnets with a clear gap. The slab's d or f electrons may still have settled in other orbitals than the crystal's, which isn't checked directly.", "The remaining notes are on the crystal's structure and ground state.", "A distortion to a lower symmetry strains the crystal by up to 1.2%, which is averaged out in the structure that is given."]}, "run_times": {"this_property": ["The learned potential PET-OMat, first guess at the structure, which DFT may not use (8 atoms): 8 s on 4 vCPUs (AMD EPYC).", "The learned potential PET-OMat, screening and relaxations of candidate slabs, 3 runs (at most 96 atoms): from 39 s (1 face) to 2.9 min (12 faces) on 16 vCPUs, summing to 4.6 min.", "r²SCAN relaxation in a fixed cell, 2 runs (spin-polarised, cell with vacuum): 61 s (32 atoms, 52 k-points, 6 steps) and 66 s (16 atoms, 104 k-points, 8 steps) on 16 vCPUs (AMD EPYC).", "r²SCAN single point, 4 runs (spin-polarised): from 51 s (8 atoms, 2,299 k-points) to 2.5 min (32 atoms, 114 k-points, cell with vacuum) on 16 vCPUs (AMD EPYC), summing to 5.3 min.", "r²SCAN relaxation in a fixed cell, 3 runs (spin-polarised, cell with vacuum): from 43 s (40 atoms, 42 k-points, 7 steps) to 5.9 min (48 atoms, 42 k-points, 6 steps) on 16 vCPUs, summing to 8.2 min.", "r²SCAN single point, 5 runs (spin-polarised): from 39 s (16 atoms, 1,170 k-points) to 4.7 min (48 atoms, 90 k-points, cell with vacuum) on 16 vCPUs, summing to 11 min.", "r²SCAN single point (40 atoms, 90 k-points, spin-polarised, cell with vacuum): 6 s on one H100 GPU.", "Together these used 8.3 vCPU-hours and 6 s of an H100.", "These runs were for 5 cuts of its faces together."]}}